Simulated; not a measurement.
{"series": "Mn adatoms on faces of Ag", "what_changes": "the face", "about": "These values are gathered from the members' own records, and the series may have further members that aren't given here. A pair of members is compared in the methods that have both. The methods disagree on it if two put it in opposite orders, each by more than any stated margin, and it's otherwise too close to tell if one is within that margin. Signs are counted likewise. A percentage is null where the mean size is within the margin. Agreement between methods doesn't show that they're right.", "quantities": [{"quantity": "barrier for hopping, in the easiest direction, in eV", "methods_and_checks": ["Plane-wave PAW in the DFT code. Sites and paths were searched on a learned potential that was corrected to each member's first method, and were converged in every semilocal one, while any hybrid's values are single points. A barrier for hopping is the highest saddle on the lowest route that was found from the adatom's lowest site to a copy of it, less that site's energy. On flat faces, mostly of metals, r²SCAN+rVV10's barriers have a median error of 26% against 87 measurements, which misses our mark of 20%."], "members": [{"member": "Ag(100)", "r²SCAN+rVV10": 0.474, "PBEsol": 0.587, "RPBE": 0.462}, {"member": "Ag(110)", "r²SCAN+rVV10": 0.175, "PBEsol": 0.201, "RPBE": 0.157}, {"member": "Ag(111)", "r²SCAN+rVV10": 0.048, "PBEsol": 0.055, "RPBE": 0.041}], "agreement": {"margin": 0.02, "all methods": {"on_each_member's_sign": {"agree": 3, "disagree": 0}, "on_each_pair's_order": {"agree": 3, "disagree": 0}}, "PBEsol against r²SCAN+rVV10": {"on_each_member's_sign": {"agree": 3, "disagree": 0}, "on_each_pair's_order": {"agree": 3, "disagree": 0}, "mean_difference": 0.0487, "mean_absolute_difference_as_percent_of_the_mean_size": 20.9, "mean_absolute_difference_in_changes_between_members_as_percent_of_their_mean_size": 24.9}, "RPBE against r²SCAN+rVV10": {"on_each_member's_sign": {"agree": 3, "disagree": 0}, "on_each_pair's_order": {"agree": 3, "disagree": 0}, "mean_difference": -0.0123, "mean_absolute_difference_as_percent_of_the_mean_size": 5.3, "mean_absolute_difference_in_changes_between_members_as_percent_of_their_mean_size": 2.6}}}, {"quantity": "barrier for exchange with a surface atom, in eV", "methods_and_checks": ["Plane-wave PAW in the DFT code. Sites and paths were searched on a learned potential that was corrected to each member's first method, and were converged in every semilocal one, while any hybrid's values are single points. In an exchange the adatom takes a surface atom's place, and that atom becomes the adatom. On flat faces, mostly of metals, r²SCAN+rVV10's barriers have a median error of 26% against 87 measurements, which misses our mark of 20%."], "members": [{"member": "Ag(100)", "r²SCAN+rVV10": 0.595, "PBEsol": 0.567, "RPBE": 0.333}, {"member": "Ag(110)", "r²SCAN+rVV10": 0.18, "PBEsol": 0.195, "RPBE": 0.109}], "agreement": {"margin": 0.02, "all methods": {"on_each_member's_sign": {"agree": 2, "disagree": 0}, "on_each_pair's_order": {"agree": 1, "disagree": 0}}, "PBEsol against r²SCAN+rVV10": {"on_each_member's_sign": {"agree": 2, "disagree": 0}, "on_each_pair's_order": {"agree": 1, "disagree": 0}, "mean_difference": -0.0065, "mean_absolute_difference_as_percent_of_the_mean_size": 5.5, "mean_absolute_difference_in_changes_between_members_as_percent_of_their_mean_size": 10.4}, "RPBE against r²SCAN+rVV10": {"on_each_member's_sign": {"agree": 2, "disagree": 0}, "on_each_pair's_order": {"agree": 1, "disagree": 0}, "mean_difference": -0.166, "mean_absolute_difference_as_percent_of_the_mean_size": 43.0, "mean_absolute_difference_in_changes_between_members_as_percent_of_their_mean_size": 46.0}}}, {"quantity": "adsorption energy, in eV", "methods_and_checks": ["Plane-wave PAW in the DFT code. Sites and paths were searched on a learned potential that was corrected to each member's first method, and were converged in every semilocal one, while any hybrid's values are single points. An adsorption energy is from the clean slab and the free atom, and is negative where the atom binds. Against 26 measured adsorption energies of metal atoms, nearly all on metals, r²SCAN+rVV10's median error is 26% (0.53 eV; always guessing the measured median gives 15%), and it binds too strongly in 21. That misses our mark of 10%."], "members": [{"member": "Ag(100)", "r²SCAN+rVV10": -2.3, "PBEsol": -2.559, "RPBE": -1.707}, {"member": "Ag(110)", "r²SCAN+rVV10": -2.594, "PBEsol": -2.885, "RPBE": -1.929}, {"member": "Ag(111)", "r²SCAN+rVV10": -2.017, "PBEsol": -2.304, "RPBE": -1.407}], "agreement": {"margin": 0.02, "all methods": {"on_each_member's_sign": {"agree": 3, "disagree": 0}, "on_each_pair's_order": {"agree": 3, "disagree": 0}}, "PBEsol against r²SCAN+rVV10": {"on_each_member's_sign": {"agree": 3, "disagree": 0}, "on_each_pair's_order": {"agree": 3, "disagree": 0}, "mean_difference": -0.279, "mean_absolute_difference_as_percent_of_the_mean_size": 12.1, "mean_absolute_difference_in_changes_between_members_as_percent_of_their_mean_size": 5.5}, "RPBE against r²SCAN+rVV10": {"on_each_member's_sign": {"agree": 3, "disagree": 0}, "on_each_pair's_order": {"agree": 3, "disagree": 0}, "mean_difference": 0.623, "mean_absolute_difference_as_percent_of_the_mean_size": 27.0, "mean_absolute_difference_in_changes_between_members_as_percent_of_their_mean_size": 12.5}}}]}